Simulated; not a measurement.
{"formula": "CeEu2Si4", "space_group": "Immm", "property": "relaxed structure and formation energy", "method": {"name": "r²SCAN", "program": "dft", "known_error": "On alloys and other crystals with few anions or none in our tests, it missed measured formation enthalpies by 0.05 eV per atom and volumes by 1.5% on average. Its competing phases and elements may have used any of our builds. Put on one zero, their energies agreed within 0.13 meV per atom in nine of ten, but about one magnetic run in fifty ended in another state."}, "notes": ["A learned potential took the relaxation's first steps, and DFT finished it. No distortion of lower symmetry was looked for, except any that an order of spins or orbitals brings, so the crystal may be unstable against one.", "The hull is built from a list of measured and predicted phases of these elements, in the same method. Most of those were relaxed by a learned potential and then loosely by DFT, which in a few left the potential's cell as it was.", "The states at the Fermi level are averaged over about 0.1 eV.", "A label such as Si1 counts that element's sites, in the structure's order.", "Our list of phases has no other structure of this formula, so none was compared.", "r²SCAN leaves the 4f electron of trivalent Ce at the Fermi level, which can make an insulator a metal. A partly filled 4f shell has several states in r²SCAN, and a calculation can end in one that is up to 0.1 eV per atom above the lowest. r²SCAN puts Eu's filled 4f levels too high, which narrows the gap of a compound of divalent Eu or closes it, and its volume can be 5% too small.", "r²SCAN can give a metal moments that are too large, or that the real one lacks, and can choose the wrong order.", "The moment on Ce is the spin alone, without the orbital moment, which opposes the spin and is usually larger."], "structure": {"cell": {"a": 3.928, "b": 4.44, "c": 18.189}, "sites": [["Ce", "2a", 0, 0, 0], ["Eu", "4j", 0.5, 0, 0.185], ["Si", "4i", 0, 0, 0.4355], ["Si", "4j", 0.5, 0, 0.3617]], "relaxed_in": "r²SCAN", "before_relaxation": {"source": "a guess, made by putting other elements into another crystal's structure, and relaxing or resizing it with learned potentials", "space_group": "Immm", "cell": {"a": 3.957, "b": 4.387, "c": 18.111}, "sites": [["Ce", "2a", 0, 0, 0], ["Eu", "4j", 0.5, 0, 0.1863], ["Si", "4i", 0, 0, 0.4356], ["Si", "4j", 0.5, 0, 0.3631]]}}, "values": {"formation_energy_eV_per_atom": -0.691, "energy_above_hull_meV_per_atom": 0, "cohesive_energy_eV_per_atom": 4.55, "band_gap_eV": 0.0, "states_at_fermi_level_per_eV_per_atom": 0.71, "unenhanced_sommerfeld_coefficient_mJ_per_K2_per_mol_of_atoms": 1.67, "density_g_per_cm3": 5.83, "volume_Å3_per_atom": 22.66, "magnetic_order": "ferrimagnetic", "kind_of_order_is_decided_in_this_method": true, "net_moment_μB_per_formula_unit": 13.58, "dimensions_of_bonding": 3, "is_polar": false, "nearest_neighbours_Å": {"Si–Si": 2.35, "Eu–Si": 3.08, "Ce–Si": 3.19}, "neighbours": {"Ce": "12 Si (8 at 3.19 and 4 at 3.36 Å), 4 Eu at 3.90 Å and 2 Ce at 3.93 Å", "Eu": "7 Si (4 at 3.08, 2 at 3.12 and 1 at 3.21 Å), 4 Eu at 3.79 Å and 2 Ce at 3.90 Å", "Si1": "3 Si (1 at 2.35 and 2 at 2.38 Å), 2 Eu at 3.12 Å and 4 Ce at 3.19 Å", "Si2": "2 Si at 2.38 Å (111° apart), 5 Eu (4 at 3.08 and 1 at 3.21 Å) and 2 Ce at 3.36 Å"}, "lowest_mixture_of_other_formulas": [{"formula": "Ce10Si17", "space_group": "Imm2", "share_of_atoms": 0.386, "formation_energy_eV_per_atom": -0.714, "structure_is_by_analogy": true}, {"formula": "EuSi", "space_group": "Cmcm", "share_of_atoms": 0.314, "formation_energy_eV_per_atom": -0.677, "structure_is_from": "the Materials Project"}, {"formula": "Eu3Si4", "space_group": "Immm", "share_of_atoms": 0.3, "formation_energy_eV_per_atom": -0.644, "structure_is_from": "Alexandria"}], "energy_above_that_mixture_meV_per_atom": -9}, "notes_on_the_results": {"notes": ["The formation energy is relative to fcc Ce, distorted bcc Eu (antiferromagnetic in r²SCAN) and diamond Si.", "The relaxed crystal is itself among the listed phases, one built by analogy with a form of CeTm₂Si₄."]}, "run_times": {"relaxation_and_ground_state": ["The learned potential PET-OMat, first guess at the structure, which DFT may not use (7 atoms): 10 s on 4 vCPUs (AMD EPYC).", "r²SCAN single point, 6 runs (spin-polarised): from 32 s (7 atoms, 64 k-points) to 2.6 min (7 atoms, 192 k-points, light settings) on 4 vCPUs (AMD EPYC), summing to 9.3 min.", "r²SCAN single point, 5 runs (spin-polarised): from 1.7 min to 3.2 min (both of those: 14 atoms, 100 k-points, light settings) on 16 vCPUs, summing to 13 min.", "r²SCAN relaxation (7 atoms, 240 k-points, spin-polarised, 7 steps): 1.7 min on 16 vCPUs (Intel Xeon).", "r²SCAN single point, 3 runs (14 atoms, 100 k-points, spin-polarised, light settings): 6 to 10 s each on 16 vCPUs (AMD EPYC), summing to 23 s.", "r²SCAN single point with band energies (7 atoms, 640 k-points, bands at 229 k-points, spin-polarised): 2.0 min on 16 vCPUs (Intel Xeon).", "Together these used 5.1 vCPU-hours."]}}